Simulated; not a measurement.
{"formula": "Cd4Al6MoO16", "space_group": "I-43m", "property": "Seebeck coefficient against doping and temperature", "of": {"carriers": "holes"}, "method": {"name": "Boltzmann equation at a constant relaxation time, on r²SCAN's bands with spin–orbit coupling", "program": "The DFT code and BoltzTraP2 26.3.1", "known_error": "In our only tests with gaps over 1 eV in r²SCAN, on three oxides and TiCoSb, whose gaps reach 2.2 eV, it fell short of all 14 measured coefficients, typically by a third."}, "notes": ["BoltzTraP2 interpolated the bands from 29 k-points that symmetry leaves distinct, and misses further points near the edges by about 4 meV.", "Each mass is that of one parabolic band with as many holes and the same conductivity or Seebeck coefficient.", "While one sign of carrier conducts, the coefficient depends on how the relaxation time changes with energy, and not on its length. The second set of values has scattering in proportion to the density of states, which in doped crystals missed measurements by more, nearly always falling short, and sometimes had the wrong sign.", "Doping only moves the Fermi level in the static crystal's bands, which is crude at 10²¹ per cm³. Phonon drag and polarons are left out, and whether the crystal can be so doped or so heated isn't calculated.", "The remaining notes are on the crystal's structure and ground state.", "In a wide-gap oxide of Ti, V, Nb, Ta, Mo or W, the gap in r²SCAN is typically 0 to 15% below the measured edge of absorption, by our tests."], "caution": "Some of these results are doubtful; see the notes after them.", "values": {"net_doping_per_cm3": [1e+18, 1e+19, 1e+20, 1e+21], "seebeck_coefficient_microvolt_per_K": {"300 K": [769, 570, 372, 176], "600 K": [832, 634, 436, 238], "900 K": [870, 672, 473, 275]}, "seebeck_coefficient_with_scattering_by_density_of_states_microvolt_per_K": {"300 K": [734, 536, 338, 145], "600 K": [809, 611, 413, 216], "900 K": [857, 659, 461, 264]}, "conductivity_over_relaxation_time_1e18_per_ohm_m_s": {"300 K": [0.0037, 0.037, 0.37, 3.2], "600 K": [0.0019, 0.019, 0.19, 1.8], "900 K": [0.0013, 0.013, 0.13, 1.2]}, "fermi_level_below_the_valence_band_top_eV": {"300 K": [-0.19, -0.13, -0.07, 0.0], "600 K": [-0.43, -0.31, -0.19, -0.07], "900 K": [-0.68, -0.51, -0.33, -0.14]}, "conductivity_mass_in_electron_masses": {"300 K": [7.6, 7.6, 7.7, 8.9], "600 K": [15, 15, 15, 16], "900 K": [22, 22, 22, 24]}, "seebeck_mass_in_electron_masses": {"300 K": [8.4, 8.4, 8.4, 7.8], "600 K": [6.9, 6.9, 6.9, 6.6], "900 K": [6.1, 6.2, 6.1, 6.0]}, "highest_power_factor_over_relaxation_time_1e10_W_per_m_K2_s": {"300 K": 9.9, "600 K": 10, "900 K": 9.1}, "doping_at_that_power_factor_per_cm3": {"300 K": 8e+20, "600 K": 1e+21, "900 K": 1e+21}, "seebeck_coefficient_at_that_power_factor_microvolt_per_K": {"300 K": 195, "600 K": 238, "900 K": 275}, "gap_of_these_bands_eV": 3.65}, "structure": {"cell": {"a": 9.209}, "sites": [["Cd", "8c", 0.2504, 0.2504, 0.2504], ["Al", "12d", 0.25, 0.5, 0], ["Mo", "2a", 0, 0, 0], ["O", "8c", 0.1105, 0.1105, 0.1105], ["O", "24g", 0.1444, 0.1444, 0.5658]], "relaxed_in": "r²SCAN", "starting_structure": "a calculated one from the Materials Cloud three-dimensional crystals database, as copied in the data set Massive Atomic Diversity"}, "ground_state": {"method": "r²SCAN", "program": "dft", "energy_above_hull_meV_per_atom": 39, "magnetic_order": "none"}, "notes_on_the_results": {"notes": ["The holes are so heavy that they may hop rather than move in bands, which the calculation assumes.", "The bands have a gap of 3.65 eV, against a gap of 3.65 eV without spin–orbit coupling.", "Within 0.3 eV of their top, the valence bands have maxima at N (6 valleys), at a point near k = (0.57, 0, 0) (one valley, 0.06 eV lower), at a point near k = (0.53, 0, 0) (6 valleys, 0.08 eV lower), at P (2 valleys, in one spin–orbit branch, 0.11 eV lower) and further off at other points. Here k is in the reciprocal axes of the conventional cell. Valleys with a barrier of under 15 meV between them count as one. Where the coupling parts the spins, a valley that is named for a point may lie beside it.", "The highest power factor is sought among the dopings of 10¹⁷ to 10²¹ per cm³ that give the coefficient the carriers' own sign, and leave the Fermi level within 0.5 eV of the gap. At 600 and 900 K it is still rising at one of those limits."]}, "run_times": {"this_property": ["r²SCAN+SOC single point with band energies, 3 runs (27 atoms, 3×3×3 k-mesh): from 12 s (bands at 8 k-points) to 89 s (bands at 39 k-points) on 16 vCPUs, summing to 2.5 min.", "BoltzTraP2, band interpolation and Boltzmann transport (27 atoms, 50 bands, 29 irreducible k-points): 8 s on 4 vCPUs (Intel Xeon).", "BoltzTraP2, band interpolation and search for valleys (27 atoms, 50 bands, 29 irreducible k-points): 3 s on 4 vCPUs (Intel Xeon).", "Together these used 41 vCPU-minutes."]}}